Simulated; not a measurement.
{"formula": "KCuPuBr5", "space_group": "C2/c", "property": "orbital make-up of the electronic states", "method": {"name": "r²SCAN+U (U = 1 eV on Pu), with Löwdin's projections of the states", "program": "dft", "known_error": "We haven't tested it with a U on an f shell, and without a U another choice of orbitals often changes a share by 10 to 60% of itself, and typically moves a centre by 0.1 eV, or by 0.3 for an early metal's d and 0.7 for a metal's p."}, "notes": ["The DFT code projects the states on free atoms' orbitals, made orthogonal by Löwdin's method, and our own script averages over energy, so counts and shares are approximate.", "A shell's centre is the mean energy of the middle 80% of its filled states, over all its element's atoms, and its marks are the means around their 10% and 90% points. Its count includes its share of the bonds, so a formally empty shell has one too.", "Energies are from the valence-band top, and states are counted down to −12 eV, or −17 for K 3p, Pu 6d and Br 4p. A shell may have gaps between its marks, so its centre is a mean and needn't be a level. Weight in a distant band can pull a mark far out, and the centre too.", "The U lowers the filled states of the shell that it acts on and raises the empty ones, so these figures depend on its size.", "In reality the 5f states of Pu are much changed by spin–orbit coupling and by correlation, which are left out, so their figures are only a rough guide.", "The shares of the highest filled and the lowest empty state are means over any states that are degenerate with them. Those within 0.3 eV can differ, since a flatter band nearby can outweigh that state.", "The rest of the states lies in shells that aren't named, such as most elements' outer s, or in no orbital, as between the atoms. Most metals' empty p shells aren't projected on, so their neighbours' counts and shares take in part of that weight.", "The d shell of Pu is wide enough to take in part of the neighbours' states, so its weight in the filled states can be too high.", "These states are calculated without spin–orbit coupling, which would split Br 4p.", "The remaining notes are on the crystal's structure and ground state.", "r²SCAN binds monovalent Cu in halides too weakly against divalent Cu and the metal, by 0.3 to 0.5 eV for each Cu atom in our tests against measurement. So it makes the real CuCl, CuBr and CuI unstable, and halides with less Cu too stable.", "r²SCAN+U can choose the wrong magnetic order, or give one to a crystal that really has none."], "caution": "The crystal's structure or ground state is in some doubt; see the notes after the results.", "structure": {"cell": {"a": 9.253, "b": 12.319, "c": 10.527, "beta": 113.19}, "sites": [["K", "4e", 0, 0.3648, 0.25], ["Cu", "4e", 0, 0.6915, 0.25], ["Pu", "4a", 0, 0, 0], ["Br", "4e", 0, 0.0986, 0.25], ["Br", "8f", 0.1273, 0.205, 0.6263], ["Br", "8f", 0.1835, 0.4249, 0.936]], "relaxed_in": "r²SCAN+U (U = 1 eV on Pu)", "starting_structure": "a calculated one from the Alexandria database"}, "values": {"filled_shells": {"K 3p": {"electrons_per_atom": 6.0, "centre_eV": -13.76, "lower_mark_eV": -13.8, "upper_mark_eV": -13.7}, "Cu 3d": {"electrons_per_atom": 9.9, "centre_eV": -0.48, "lower_mark_eV": -2.5, "upper_mark_eV": -0.1}, "Pu 6d": {"electrons_per_atom": 1.8, "centre_eV": null, "lower_mark_eV": null, "upper_mark_eV": -2.1}, "Pu 5f": {"electrons_per_atom": 5.3, "centre_eV": -1.43, "lower_mark_eV": -2.8, "upper_mark_eV": -0.9}, "Br 4p": {"electrons_per_atom": 5.4, "centre_eV": -3.13, "lower_mark_eV": -4.3, "upper_mark_eV": -1.9}}, "shares_within_0.3_eV_of_the_valence_band_top_percent": {"Cu 3d": 79, "Br 4p": 16, "Pu 5f": 2, "Pu 6d": 1, "the rest": 2}, "shares_within_0.3_eV_of_the_conduction_band_bottom_percent": {"Pu 5f": 90, "Br 4p": 7, "Cu 3d": 1, "the rest": 1}, "shares_of_the_highest_filled_state_percent": {"Cu 3d": 69, "Br 4p": 20, "Pu 5f": 9, "the rest": 2}, "shares_of_the_lowest_empty_state_percent": {"Pu 5f": 93, "Br 4p": 4, "Cu 3d": 1, "the rest": 2}, "other_spins_edge_below_the_valence_band_top_eV": 0.07, "other_spins_edge_above_the_conduction_band_bottom_eV": 1.77, "top_and_bottom_have_opposite_spins": false}, "ground_state": {"method": "r²SCAN+U", "program": "dft", "energy_above_hull_meV_per_atom": 46, "magnetic_order": "ferromagnetic", "kind_of_order_is_decided_in_this_method": false}, "notes_on_the_results": {"notes": ["Part of Pu 6d lies far down, among the s bands, which pull its lower mark down to −15.3 eV, and can pull its centre too, which comes out at −5.64 eV, so neither is given as a value.", "The highest energy at which K 3p holds most of the states is −13.67 eV, and the next band begins 8.65 eV above that.", "The remaining notes are on the crystal's structure and ground state.", "The ground state's moments on plutonium are the spins alone, without the orbital moments that spin–orbit coupling brings. The real moments on plutonium, and their order, may be quite different, or they may vanish.", "The magnetic order is undecided, since the lowest states are too close to rank with confidence.", "The electrons with a U may settle in several states, and this is the lowest that a search found in this cell."]}, "run_times": {"this_property": ["r²SCAN+U single point with density of states (16 atoms, 48 k-points, 384-point k-mesh for the density of states, spin-polarised): 3.6 min on 16 vCPUs (Intel Xeon)."]}}